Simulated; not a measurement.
{"formula": "HfNbMnFe", "space_group": "F-43m", "property": "relaxed structure and formation energy", "method": {"name": "r²SCAN", "program": "dft", "known_error": "On magnetic metals in our tests, it missed measured formation enthalpies by 0.08 eV per atom and volumes by 2% on average. Its competing phases and elements may have used any of our builds. Put on one zero, their energies agreed within 0.13 meV per atom in nine of ten, but about one magnetic run in fifty ended in another state."}, "notes": ["A learned potential took the relaxation's first steps, and DFT finished it. No distortion of lower symmetry was looked for, except any that an order of spins or orbitals brings, so the crystal may be unstable against one.", "The values with spin–orbit coupling rest on a further run, with no atom moved and the spins started along c. All the others leave it out.", "The hull is built from a list of measured and predicted phases of these elements, in the same method. Most of those were relaxed by a learned potential and then loosely by DFT, which in a few left the potential's cell as it was.", "In our tests the cohesive energies of 22 transition metals missed by 0.4 eV per atom on average, and a compound carries its elements' errors in proportion.", "The states at the Fermi level are averaged over about 0.1 eV.", "Our list of phases has no other structure of this formula, so none was compared.", "r²SCAN puts the magnetic metals Cr, Fe and Co too low in energy beside many of their compounds, so one that has been made can seem unstable, most of all where that element is among its competing phases. In our tests, the formation energies of CoSb, Co₂P, Zr₂Co, HfCo₂, FeGe, FeSi and Cr₃Si lay about 0.1 to 0.2 eV per atom above measured ones, but those of Pt's alloys with Cr or Fe (CrPt₃, FePt, FePt₃ and Fe₃Pt) lay about as far below.", "r²SCAN can give a metal moments that are too large, or that the real one lacks, and can choose the wrong order."], "values": {"formation_energy_eV_per_atom": -0.006, "energy_above_hull_meV_per_atom": 162, "cohesive_energy_eV_per_atom": 5.18, "band_gap_eV": 0.0, "states_at_fermi_level_per_eV_per_atom": 0.34, "unenhanced_sommerfeld_coefficient_mJ_per_K2_per_mol_of_atoms": 0.81, "density_g_per_cm3": 10.75, "volume_Å3_per_atom": 14.76, "magnetic_order": "antiferromagnetic", "kind_of_order_is_decided_in_this_method": true, "net_moment_μB_per_formula_unit": 0.0, "formation_energy_with_spin_orbit_eV_per_atom": -0.014, "band_gap_with_spin_orbit_eV": 0.0, "states_at_fermi_level_with_spin_orbit_per_eV_per_atom": 0.34, "dimensions_of_bonding": 3, "is_polar": false, "nearest_neighbours_Å": {"Hf–Mn": 2.68, "Nb–Fe": 2.68, "Nb–Mn": 2.68}, "neighbours": {"Hf": "4 Mn at 2.68 Å, 4 Fe at 2.68 Å and 6 Nb at 3.09 Å", "Nb": "4 Fe at 2.68 Å, 4 Mn at 2.68 Å and 6 Hf at 3.09 Å", "Mn": "4 Nb at 2.68 Å, 4 Hf at 2.68 Å and 6 Fe at 3.09 Å", "Fe": "4 Nb at 2.68 Å, 4 Hf at 2.68 Å and 6 Mn at 3.09 Å"}, "lowest_mixture_of_other_formulas": [{"formula": "HfFe2", "space_group": "Fd-3m", "share_of_atoms": 0.375, "formation_energy_eV_per_atom": -0.256, "structure_is_from": "the Materials Project"}, {"formula": "HfMn2", "space_group": "P6_3/mmc", "share_of_atoms": 0.375, "formation_energy_eV_per_atom": -0.192, "structure_is_from": "the Materials Project"}, {"formula": "Nb", "share_of_atoms": 0.25}], "energy_above_that_mixture_meV_per_atom": 162}, "structure": {"cell": {"a": 6.181}, "sites": [["Hf", "4a", 0, 0, 0], ["Nb", "4b", 0.5, 0.5, 0.5], ["Mn", "4c", 0.25, 0.25, 0.25], ["Fe", "4d", 0.75, 0.75, 0.75]], "relaxed_in": "r²SCAN", "before_relaxation": {"source": "a calculated one from the Alexandria database", "space_group": "F-43m", "cell": {"a": 6.2}, "sites": [["Hf", "4a", 0, 0, 0], ["Nb", "4b", 0.5, 0.5, 0.5], ["Mn", "4c", 0.25, 0.25, 0.25], ["Fe", "4d", 0.75, 0.75, 0.75]]}}, "notes_on_the_results": {"notes": ["The formation energy is relative to hcp Hf, bcc Nb, antiferromagnetic δ-Mn (lower in r²SCAN than its usual form) and ferromagnetic bcc Fe."]}, "run_times": {"relaxation_and_ground_state": ["The learned potential PET-OMat, first guess at the structure, which DFT may not use (4 atoms): 6 s on 4 vCPUs (AMD EPYC).", "r²SCAN single point, 16 runs: from 4 s (4 atoms, 8×8×8 k-mesh, light settings) to 82 s (8 atoms, 720 k-points, spin-polarised) on 4 vCPUs (Intel Xeon), summing to 6.3 min.", "r²SCAN single point, 2 runs (spin-polarised): 22 s (8 atoms, 2,048 k-points) and 48 s (16 atoms, 1,024 k-points) on 16 vCPUs (AMD EPYC).", "r²SCAN relaxation, 6 runs (4 atoms): from 11 s (9×9×9 k-mesh, 4 steps) to 27 s (8×8×8 k-mesh, spin-polarised, 6 steps) on 4 vCPUs (Intel Xeon), summing to 2.0 min.", "r²SCAN relaxation, 2 runs (8 atoms, spin-polarised): 14 s (256 k-points, 7 steps) and 16 s (360 k-points, 4 steps) on 16 vCPUs (AMD EPYC).", "r²SCAN single point (4 atoms, 8×8×8 k-mesh, spin-polarised, light settings): 13 s on 4 vCPUs (Intel Xeon).", "r²SCAN single point with band energies (8 atoms, 2,048 k-points, bands at 186 k-points, spin-polarised): 67 s on 16 vCPUs (Intel Xeon).", "r²SCAN single point with density of states (8 atoms, 245 k-points, 1,960-point k-mesh for the density of states, spin-polarised): 27 s on 16 vCPUs (Intel Xeon).", "r²SCAN+SOC single point with density of states (8 atoms, 245 k-points, 1,960-point k-mesh for the density of states): 43 s on 16 vCPUs (AMD EPYC).", "Together these used 98 vCPU-minutes."]}}